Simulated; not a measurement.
{"formula": "Rb2YPuO6", "space_group": "Fm-3m", "property": "band gap", "method": {"name": "HSE06, without phonons or spin–orbit coupling", "program": "dft", "known_error": "We have no test on such magnets, and in our tests on four magnetic dioxides of actinides HSE06 missed the measured gap by 0.3 eV on average."}, "notes": ["Whether the gap is direct is judged in the zone of the magnetic cell, which is twice as large as the crystal's primitive cell and folds its bands.", "Spin–orbit coupling, which is left out, splits a partly filled f shell, and may change this gap markedly.", "The remaining notes are on the crystal's structure and ground state.", "A partly filled 5f shell has several states in r²SCAN, and a calculation can end in one that is up to 0.1 eV per atom above the lowest, with another gap and another ranking of the magnetic orders.", "r²SCAN puts the filled 5f levels of plutonium too high and the empty ones too low, so the real gap may be much wider than r²SCAN's, as it was by 1.5 to 2 eV in our tests of three dioxides.", "r²SCAN can choose the wrong magnetic order, or give one to a crystal that really has none."], "caution": "The crystal's structure or ground state is in some doubt; see the notes after the results.", "values": {"band_gap_eV": 3.09, "gap_type": "indirect, but nearly direct", "least_direct_gap_eV": 3.11, "band_gap_with_spin_orbit_eV": null}, "structure": {"cell": {"a": 8.568}, "sites": [["Rb", "8c", 0.25, 0.25, 0.25], ["Y", "4a", 0, 0, 0], ["Pu", "4b", 0.5, 0.5, 0.5], ["O", "24e", 0.2653, 0, 0]], "relaxed_in": "r²SCAN", "starting_structure": "a calculated one from the Alexandria database"}, "ground_state": {"method": "r²SCAN", "program": "dft", "energy_above_hull_meV_per_atom": 0, "band_gap_eV": 2.06, "band_gap_with_spin_orbit_eV": 1.6, "magnetic_order": "antiferromagnetic"}, "notes_on_the_results": {"notes": ["HSE06 with spin–orbit coupling isn't set up here for magnets. The change that the coupling makes in r²SCAN would leave a gap of 2.62 eV, but what it does to this partly filled shell there needn't hold in HSE06.", "The remaining notes are on the crystal's structure and ground state.", "The ground state's moments on plutonium are the spins alone, without the orbital moments that spin–orbit coupling brings. The real moments on plutonium, and their order, may be quite different, or they may vanish."]}, "run_times": {"this_property": ["HSE06 single point with band energies, 2 runs (20 atoms, 25 k-points, bands at 6 k-points, spin-polarised): 3.6 to 3.8 min each on 16 vCPUs (AMD EPYC).", "PBEsol+U single point, 2 runs (20 atoms, 16 k-points, spin-polarised): 11 to 14 s each on 4 vCPUs (Intel Xeon).", "PBEsol+U search for the lowest filling of the orbitals (20 atoms, 16 k-points, spin-polarised, light settings): 34 s on 4 vCPUs (Intel Xeon).", "Together these used 2.0 vCPU-hours."]}}